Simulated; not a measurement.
{"layers_of": "Si", "formula": "Si", "series": "Only the coverage changes.", "face": "CsCl-type RuSi(110)", "about": "Part of a network of reactions for the thermal atomic layer deposition of RuSi on itself. The slab was cut from the crystal at rev-vdW-DF2's lattice (a = 2.931 Å), and is 6.3 Å thick, with its lowest 50% of atoms held and Ru and Si outermost. In rev-vdW-DF2 it had the lowest surface energy of 8 endings of 5 low-index faces that aren't polar, each in its smallest cell, at chemical potentials midway between those of the film's equilibria with its two neighbouring solids. In rev-vdW-DF2's tests of this slab with Cl, CO and an adatom, a finer k-mesh than the energies' moved an energy of adsorption by up to 0.03 eV (1.5%), a wider cell (where the site was the same) by 0.02 eV (1.1%), and more held layers by 0.04 eV (2.2%), where the percentages are of those energies' mean size. The film is taken to be this form of the crystal, though it may grow in another, or be amorphous.", "method": "Plane-wave PAW DFT in our DFT code. rev-vdW-DF2 made the structures and vibrations, from starts that learned potentials proposed, and r²SCAN+rVV10, optB88-vdW and RPBE are single points on those structures. optB88-vdW is close kin to rev-vdW-DF2, so their agreement shows little. RPBE has no dispersion, so it binds large fragments too weakly, to the slab and to each other. A star marks what is adsorbed. Energies are electronic, with no zero-point energy unless they say so. PET-MAD ran with D3 dispersion. The slab is Ru32Si32, with its lowest 32 atoms held, in a cell of 0.97 nm² by 22.5 Å, with a dipole correction. Its k-mesh is 2×2 shifted for structures and 3×3 for energies, which are extrapolated from a Gaussian smearing of 0.2 eV. Each energy had a search for lower electronic states. rev-vdW-DF2's also tested for a magnet, and the other methods have spin only where it found one. Each layer is the lowest that was found with every copy whole and touching the slab, and with no atom of the slab over about 1.8 Å from its site. It has to repeat with the cell, so an order that doesn't fit is missed. Copies may not come within bonding distance, of about 1.25 single bonds, except by metal, Si or B atoms, or as bare P. Nothing here tests a layer against breaking up, or against a compound of the film.", "known_errors": ["Against 9 binding energies of H, O and small molecules on Ru, Rh and Ir, derived from measurements, the mean absolute error was 0.33 eV (29% of the mean size) in rev-vdW-DF2, 0.49 (43%) in r²SCAN+rVV10, 0.33 (29%) in optB88-vdW and 0.29 (25%) in RPBE. In rev-vdW-DF2, all of them were too strong. RPBE's error is mostly that of NH₃ and two alkanes, which it binds too weakly or not at all. In rev-vdW-DF2, 7 differences between them of over 0.2 eV (0.61 on average) were 25% off, and 100% had the right sign. So rev-vdW-DF2 missed our pass mark (0.2 eV and 25%, with differences under 50% off and 85% right in sign). Trends between faces are barely tested. No measured case had a halogen, a precursor or a large ligand, or was on Mo or a compound.", "Against the 7 densest layers seen in vacuum on Ru and Rh, the mean absolute error was 0.10 of a layer (17% of the mean size) in rev-vdW-DF2, 0.14 (23%) in r²SCAN+rVV10, 0.10 (17%) in optB88-vdW and 0.08 (14%) in RPBE. Ours end where one more molecule binds by under 30 kT, partly at assumed temperatures, and Cl's and Br's were 56% and 31% too dense in rev-vdW-DF2, though slow sticking may limit the measured ones. Against 2 measured falls of binding with coverage on Ru, the mean absolute error was 0.18 eV (41% of the mean size) in rev-vdW-DF2, 0.15 (34%) in r²SCAN+rVV10, 0.18 (40%) in optB88-vdW and 0.07 (16%) in RPBE. So rev-vdW-DF2 met our pass mark (20% in the layers, and 0.2 eV and 50% in the falls). No measured case was of a large ligand, or on Mo or a compound.", "For 42 random fragments and faces, a search twice as long from another seed differed by 0.010 eV a copy on average over 216 counts (4% of their mean change with coverage), and 0.24 at worst, where no atom of the slab had moved by over 0.8 Å. Where one had, it was 0.037 eV a copy on average over 69 counts (11% of their mean change with coverage), and 0.23 at worst.", "In 54 random cases with no spin in the narrower cells, VASP's r²SCAN+rVV10 gave the changes in a copy's mean energy with coverage within 0.011 eV of this program's on average (2.4% of their mean size), and 0.05 eV at worst."], "search": "At each count the learned potential PET-MAD began 64 to 96 relaxations, of ordered and random arrangements and of changes to the lowest. Another learned potential also ranked the lowest, with short anneals. DFT relaxed up to 4 of each count, and a lower one may exist.", "reaction": "SiH4(g) → Si* + 2 H2(g)", "how_to_read": "A further copy's energy is the mean for those added since the row before. Structures have z from the clean slab's highest atom. Only the last listed copy vibrates, with everything else still, and it needn't be a typical one.", "clean_face_in_rev-vdW-DF2": {"sides_Å": [[10.15, 0.0], [-3.38, 9.57]], "repeats_of_its_smallest_cell": 8, "work_function_eV": 5.14, "highest_atoms_Å": "Si 6.77 5.98 -2.09; Si 1.69 5.98 -2.09; Si 5.08 3.59 -2.09; Si 8.46 1.20 -2.09; Si 0.00 3.59 -2.09; Si 3.38 1.20 -2.09; Si 3.38 8.38 -2.09; Si -1.69 8.37 -2.09; Ru 4.23 5.98 -2.18; Ru -0.85 5.98 -2.18; Ru 2.54 3.59 -2.18; Ru 5.92 1.20 -2.18; Ru 7.61 3.59 -2.18; Ru 0.85 1.20 -2.18; Ru 0.85 8.37 -2.18; Ru 5.92 8.37 -2.18; Si 5.08 7.18 0.00; Si 0.00 7.18 0.00; Si 3.39 4.79 0.00; Si 6.77 2.39 0.00; Si -1.69 4.79 0.00; Si 1.69 2.39 0.00; Si 5.08 0.00 0.00; Si 0.00 0.00 0.00; Ru 5.92 4.79 -0.15; Ru 0.85 4.79 -0.15; Ru 4.23 2.39 -0.15; Ru 7.62 0.00 -0.15; Ru -0.85 2.39 -0.15; Ru 2.54 0.00 -0.15; Ru 2.54 7.18 -0.15; Ru -2.54 7.18 -0.15"}, "layers": [{"copies": 1, "per_nm²": 1.0, "each_further_copy_eV": {"rev-vdW-DF2": -0.08, "r²SCAN+rVV10": 0.08, "optB88-vdW": 0.05, "RPBE": 0.26, "range": "0.34 eV, 289% of their mean size (0.16 eV without RPBE)", "signs": "differ"}, "in_rev-vdW-DF2": {"copies_by_their_bonds": {"Si to 2 Ru and 2 Si": 1}, "bonds_to_the_slab_Å": {"Si–Ru": "2.34", "Si–Si": "2.80 to 2.82"}, "mean_bader_charge_e": 0.52, "work_function_eV": 5.01, "largest_move_of_a_slab_atom_Å": 0.1, "the_last_copy's_wavenumbers_cm-1": "75 233 311", "structure_Å": "Si 3.39 1.19 1.75"}}, {"copies": 4, "per_nm²": 4.1, "each_further_copy_eV": {"rev-vdW-DF2": -0.4, "r²SCAN+rVV10": -0.38, "optB88-vdW": -0.24, "RPBE": -0.11, "range": "0.29 eV, 103% of their mean size (0.16 eV without RPBE)", "signs": "agree"}, "mean_of_all_copies_eV": {"rev-vdW-DF2": -0.32, "r²SCAN+rVV10": -0.26, "optB88-vdW": -0.16, "RPBE": -0.02}, "in_rev-vdW-DF2": {"copies_by_their_bonds": {"Si to 2 Ru and 1 Si": 4}, "bonds_to_the_slab_Å": {"Si–Ru": "2.52 to 2.55", "Si–Si": "2.36 to 2.37"}, "to_the_nearest_other_copy_Å": "2.49", "contacts_of_bonding_length_between_copies": {"Si–Si": 4}, "mean_bader_charge_e": 0.21, "work_function_eV": 4.96, "largest_move_of_a_slab_atom_Å": 0.22, "the_last_copy's_wavenumbers_cm-1": "175 251 279", "structure_Å": "Si 2.75 8.91 1.79; Si 7.75 1.62 1.79; Si 4.10 0.78 1.79; Si 5.72 3.06 1.78"}}, {"copies": 6, "per_nm²": 6.2, "each_further_copy_eV": {"rev-vdW-DF2": -0.28, "r²SCAN+rVV10": -0.19, "optB88-vdW": -0.14, "RPBE": -0.04, "range": "0.24 eV, 148% of their mean size (0.14 eV without RPBE)", "signs": "agree"}, "mean_of_all_copies_eV": {"rev-vdW-DF2": -0.31, "r²SCAN+rVV10": -0.24, "optB88-vdW": -0.16, "RPBE": -0.02}, "in_rev-vdW-DF2": {"copies_by_their_bonds": {"Si to 2 Ru and 1 Si": 5, "Si to 1 Ru and 1 Si": 1}, "bonds_to_the_slab_Å": {"Si–Ru": "2.46 to 2.80", "Si–Si": "2.41 to 2.59"}, "to_the_nearest_other_copy_Å": "2.34 to 2.57", "contacts_of_bonding_length_between_copies": {"Si–Si": 6}, "mean_bader_charge_e": 0.15, "work_function_eV": 4.94, "largest_move_of_a_slab_atom_Å": 0.2, "the_last_copy_is_bonded": "Si to 2 Ru and 1 Si", "the_last_copy's_wavenumbers_cm-1": "161 230 236", "structure_Å": "Si 6.23 6.45 1.90; Si 0.83 6.31 1.92; Si 2.04 8.31 2.18; Si -1.17 7.92 1.93; Si 4.36 8.20 1.85; Si 3.81 0.63 1.93"}}, {"copies": 8, "per_nm²": 8.2, "each_further_copy_eV": {"rev-vdW-DF2": -0.44, "r²SCAN+rVV10": -0.37, "optB88-vdW": -0.3, "RPBE": -0.17, "range": "0.27 eV, 84% of their mean size (0.14 eV without RPBE)", "signs": "agree"}, "mean_of_all_copies_eV": {"rev-vdW-DF2": -0.34, "r²SCAN+rVV10": -0.27, "optB88-vdW": -0.19, "RPBE": -0.06}, "in_rev-vdW-DF2": {"copies_by_their_bonds": {"Si to 2 Ru and 1 Si": 4, "Si to 1 Ru and 1 Si": 4}, "bonds_to_the_slab_Å": {"Si–Ru": "2.46 to 2.99", "Si–Si": "2.48 to 2.80"}, "to_the_nearest_other_copy_Å": "2.36 to 2.52", "contacts_of_bonding_length_between_copies": {"Si–Si": 10}, "mean_bader_charge_e": 0.12, "work_function_eV": 4.81, "largest_move_of_a_slab_atom_Å": 0.14, "the_last_copy_is_bonded": "Si to 1 Ru and 1 Si", "the_last_copy's_wavenumbers_cm-1": "184 275 318", "structure_Å": "Si 3.98 7.75 1.98; Si 8.85 0.19 2.10; Si -2.14 6.37 2.20; Si 1.19 -0.76 1.94; Si 5.62 3.33 1.96; Si 8.11 2.51 2.17; Si -0.55 4.42 2.04; Si 5.72 5.85 2.07"}}, {"copies": 10, "per_nm²": 10.3, "each_further_copy_eV": {"rev-vdW-DF2": -0.43, "r²SCAN+rVV10": -0.37, "optB88-vdW": -0.24, "RPBE": -0.13, "range": "0.30 eV, 103% of their mean size (0.19 eV without RPBE)", "signs": "agree"}, "mean_of_all_copies_eV": {"rev-vdW-DF2": -0.36, "r²SCAN+rVV10": -0.29, "optB88-vdW": -0.2, "RPBE": -0.08}, "in_rev-vdW-DF2": {"copies_by_their_bonds": {"Si to 2 Ru and 1 Si": 8, "Si to 1 Ru": 2}, "bonds_to_the_slab_Å": {"Si–Ru": "2.49 to 2.84", "Si–Si": "2.45 to 2.48"}, "to_the_nearest_other_copy_Å": "2.38 to 2.54", "contacts_of_bonding_length_between_copies": {"Si–Si": 13}, "mean_bader_charge_e": 0.14, "work_function_eV": 4.78, "largest_move_of_a_slab_atom_Å": 0.15, "the_last_copy_is_bonded": "Si to 2 Ru and 1 Si", "the_last_copy's_wavenumbers_cm-1": "210 253 335", "structure_Å": "Si -0.46 4.32 1.95; Si -1.44 9.99 2.34; Si 2.73 8.88 2.00; Si 5.73 3.08 2.00; Si 7.46 5.54 2.00; Si 7.62 1.39 1.95; Si -1.23 7.64 1.95; Si -0.26 1.98 2.34; Si 1.00 6.43 2.00; Si 4.23 1.00 1.95"}}, {"copies": 12, "per_nm²": 12.3, "each_further_copy_eV": {"rev-vdW-DF2": -0.43, "r²SCAN+rVV10": -0.35, "optB88-vdW": -0.35, "RPBE": -0.13, "range": "0.30 eV, 95% of their mean size (0.08 eV without RPBE)", "signs": "agree"}, "mean_of_all_copies_eV": {"rev-vdW-DF2": -0.37, "r²SCAN+rVV10": -0.3, "optB88-vdW": -0.23, "RPBE": -0.08}, "in_rev-vdW-DF2": {"copies_by_their_bonds": {"Si to 1 Ru and 1 Si": 8, "Si to 2 Ru and 1 Si": 3, "Si to 1 Ru": 1}, "bonds_to_the_slab_Å": {"Si–Ru": "2.45 to 2.91", "Si–Si": "2.49 to 2.83"}, "to_the_nearest_other_copy_Å": "2.38 to 2.46", "contacts_of_bonding_length_between_copies": {"Si–Si": 17}, "mean_bader_charge_e": 0.1, "work_function_eV": 4.5, "largest_move_of_a_slab_atom_Å": 0.23, "the_last_copy_is_bonded": "Si to 1 Ru and 1 Si", "the_last_copy's_wavenumbers_cm-1": "235 244 279", "structure_Å": "Si 0.08 5.64 2.28; Si -2.24 6.71 2.29; Si 7.65 1.23 1.99; Si 5.23 1.92 2.20; Si 1.38 -0.45 2.11; Si 3.98 7.87 1.98; Si 3.79 0.01 2.27; Si 1.60 7.51 2.20; Si -0.10 1.58 2.23; Si 1.37 3.60 2.26; Si 3.97 3.94 2.21; Si 5.59 5.91 2.08"}}, {"copies": 14, "per_nm²": 14.4, "each_further_copy_eV": {"rev-vdW-DF2": 0.06, "r²SCAN+rVV10": 0.04, "optB88-vdW": 0.32, "RPBE": 0.37, "range": "0.33 eV, 167% of their mean size (0.28 eV without RPBE)", "signs": "agree"}, "mean_of_all_copies_eV": {"rev-vdW-DF2": -0.31, "r²SCAN+rVV10": -0.25, "optB88-vdW": -0.15, "RPBE": -0.02}, "in_rev-vdW-DF2": {"copies_by_their_bonds": {"Si to 1 Ru and 1 Si": 10, "Si to 2 Ru and 1 Si": 4}, "bonds_to_the_slab_Å": {"Si–Ru": "2.50 to 3.02", "Si–Si": "2.48 to 2.72"}, "to_the_nearest_other_copy_Å": "2.34 to 2.42", "contacts_of_bonding_length_between_copies": {"Si–Si": 22}, "mean_bader_charge_e": 0.09, "work_function_eV": 4.31, "largest_move_of_a_slab_atom_Å": 0.23, "the_last_copy_is_bonded": "Si to 1 Ru and 1 Si", "the_last_copy's_wavenumbers_cm-1": "221 307 355", "structure_Å": "Si 7.69 1.97 2.11; Si 3.17 5.97 2.19; Si -0.22 1.19 2.19; Si 3.62 3.35 2.25; Si -0.76 8.50 2.13; Si 0.93 6.76 2.11; Si 7.37 5.69 2.02; Si -3.15 8.14 2.25; Si 6.01 3.72 2.13; Si -0.48 4.88 2.19; Si 1.10 3.15 2.16; Si 3.98 0.90 2.02; Si 7.86 -1.64 2.16; Si 6.29 0.10 2.19"}}], "denser_layers": "With 16 copies DFT's relaxations left no such layer: a copy rose out of contact with the slab (7 starts). So the last row is where the search ended, and a real layer may saturate before or after it.", "unevenness": "In rev-vdW-DF2 these counts lie above patches of a thinner and a denser layer: 4 (0.19 eV a cell), 6 (0.37 eV a cell), 8 (0.24 eV a cell). Either the copies gather into islands, or the cell or the search missed a lower arrangement.", "whether_the_methods_agree_on_further_copies": {"margin_eV": 0.05, "on_each_member's_sign": {"agree": 4, "disagree": 1, "too_close_to_tell": 2}, "on_each_pair's_order": {"agree": 14, "disagree": 0, "too_close_to_tell": 7}}, "run_times": ["a search for a fragment's layers with the learned potential PET-MAD (84 atoms): 1,604 s on 16 vCPUs (AMD EPYC).", "anneals by molecular dynamics, and relaxations with a learned potential, and not DFT, 9 runs (65 to 81 atoms): 95 to 126 s each on one shared H100.", "relaxations with a learned potential, and not DFT, 9 runs (65 to 81 atoms): 1 to 2 s each on one shared H100.", "rev-vdW-DF2 relaxation of a slab in our DFT code, 38 runs (64 to 81 atoms): 22 to 166 s each on 16 vCPUs (AMD EPYC, Intel Xeon).", "rev-vdW-DF2 single point on a slab in our DFT code, with a search for lower electronic states, 9 runs (64 to 78 atoms): 13 to 246 s each on 16 vCPUs (AMD EPYC).", "r²SCAN+rVV10 single point on a slab in our DFT code, with a search for lower electronic states, 8 runs (64 to 78 atoms): 57 to 168 s each on 16 vCPUs (AMD EPYC).", "optB88-vdW single point on a slab in our DFT code, with a search for lower electronic states, 8 runs (64 to 78 atoms): 25 to 43 s each on 16 vCPUs (AMD EPYC).", "RPBE single point on a slab in our DFT code, with a search for lower electronic states, 8 runs (64 to 78 atoms): 15 to 37 s each on 16 vCPUs (AMD EPYC).", "rev-vdW-DF2 force constants of an adsorbate by finite differences in our DFT code, 7 runs (65 to 78 atoms): 64 to 87 s each on 16 vCPUs (AMD EPYC)."]}